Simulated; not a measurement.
{"formula": "ZnP4", "space_group": "P4_12_12", "property": "point defect", "of": {"defect": "O on P's site", "site": ["P", "8b", 0.0122, 0.8988, 0.1251]}, "method": {"name": "HSE06 supercell at one k-point, with the atoms held where r²SCAN left them after a search in PBEsol, and corrected for its size", "program": "VASP 6.6.1, with our DFT code for the band gap and the permittivities, and pydefect 0.10.1 for the correction"}, "notes": ["Charges from +1 to −1 were calculated, in a supercell of 80 atoms whose images lie 10.0 Å apart. There, at one mean-value k-point, away from Γ, VASP relaxed twelve defect structures with PBEsol, and then, with r²SCAN, the best at each charge that the defect held. A relaxation stops, often at its first step in the second functional, once it is predicted to gain under 4 meV more in the first or 8 meV in the second, and that gain is counted. One that runs out of steps may have up to 50 meV left. The size correction (after Kumagai and Oba) uses a static permittivity of 18 to 76 by axis. Of two sites it is on the one that is lowest at a charge of +1, by 1.33 eV in PBEsol. Its other charges were started only there, and on another site its levels may differ.", "Only the nearest neighbours are listed, so longer bonds may be left out.", "The remaining notes are on the crystal's structure and ground state.", "The gap in r²SCAN is typically 20 to 30% too narrow, by our tests."], "caution": "Some of these results are doubtful; see the notes after them.", "values": {"host_band_gap_eV": 1.55, "stable_charges": null, "transition_levels": [{"charges": "+1/-1", "above_valence_band_eV": null, "below_conduction_band_eV": null}]}, "structure": {"cell": {"a": 5.021, "c": 14.531}, "sites": [["Zn", "4a", 0.1969, 0.1969, 0], ["P", "8b", 0.0122, 0.8988, 0.1251], ["P", "8b", 0.0748, 0.6813, 0.799]], "relaxed_in": "r²SCAN", "starting_structure": "a calculated one from the Materials Project"}, "ground_state": {"method": "r²SCAN", "program": "our DFT code", "energy_above_hull_meV_per_atom": 49, "magnetic_order": "none"}, "notes_on_the_results": {"notes": ["VASP then ran HSE06 on two of the defect's structures and on the perfect cell, with the atoms held. Those are the states that were stable in r²SCAN or might become so, and the hybrid hasn't tested any other charge. The valence-band top is the perfect cell's highest level, moved by r²SCAN's step from its k-point to the true top, and the gap of 1.6 eV is HSE06's by our DFT code.", "As the Fermi level rises through the gap, the defect's charge seems to go from +1 to −1. (+1/−1) isn't settled: at a charge of 0, not every starting structure settled in the search for a distortion that traps its electron. Whatever that state's energy, the charges +1 and −1 cross 0.89 eV above the valence-band top and 0.66 eV below the conduction-band bottom, so the donor level is at least that deep. The charge of −1 may not be stable at all, since the state at a charge of 0 may lie lower.", "Counting from the valence-band top, the study from r²SCAN's energies, in the same gap, has (+1/−1) unsettled at 0.80 eV.", "At a charge of +1, it has 2 P at 1.68 Å, where P had 2 P at 2.19 Å and 2 Zn at 2.54 Å (of which 2 Zn are now 3.22 to 3.29 Å away), and lies 0.7 Å off the site. At a charge of −1, it has 1 P at 1.57 Å and 1 Zn at 2.05 Å, where P had 2 P at 2.19 Å and 2 Zn at 2.54 Å (of which 1 Zn is now 3.16 Å away and 1 P is now 2.89 Å away), and lies 0.9 Å off the site.", "Not every starting structure settled in the search for a distortion that traps an electron at a charge of +1, so a lower state at a charge of 0 may have been missed."], "on_the_method": {"known_error": "Twenty donors' levels were 0.13 eV from measured ones on average, but the eight deeper than 0.1 eV were 0.3 off and the worst 1.2."}}, "run_times": {"this_property": ["Our DFT code, r²SCAN single point (20 atoms, 32 k-points): 12 s on 4 vCPUs (AMD EPYC).", "Our DFT code, HSE06 single point with band energies (20 atoms, 50 k-points, bands at 4 k-points): 4.1 min on 16 vCPUs (AMD EPYC).", "Our DFT code, r²SCAN single point with band energies (20 atoms, 50 k-points, bands at 4 k-points): 13 s on 4 vCPUs (AMD EPYC).", "Our DFT code, r²SCAN DFPT Γ-point phonons, permittivity and Born charges with their ground state (20 atoms, 72 k-points, further k-points of its own for the field's response): 92 s on 16 vCPUs (AMD EPYC).", "Our DFT code, r²SCAN DFPT Γ-point phonons with their ground state (20 atoms, 256 k-points): 2.6 min on 16 vCPUs (AMD EPYC).", "pydefect, finite-size charge corrections, 13 runs: 2 to 4 s each on 4 vCPUs (AMD EPYC), summing to 39 s.", "Its runs, timed or not, include those on the perfect crystal, and the semilocal search for the defect's structures."]}}